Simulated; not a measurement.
{"material": "Cd on BeTe(001)", "family": "semiconductors under one contact", "design": {"semiconductor": "BeTe", "face": "(001)", "contact": "Cd"}, "name": "Cd on BeTe(001)", "semiconductor": "BeTe", "semiconductor_face": "(001)", "contact": "Cd", "contact_structure": "hcp", "contact_space_group": "P6_3/mmc", "spin": "none, so any magnetic order is left out", "terminating_element": null, "segregated_element": null, "method": "Periodic cells of alternating semiconductor and contact, each with two interfaces and its own orientation of the contact, which takes the strain. The learned potential PET-MAD chose each cell's endings and arrangement. Our DFT code then relaxed all but the semiconductor's middle in r²SCAN (PAW, 480 eV). A barrier joins r²SCAN's Fermi level to the bulk's HSE06 band edges through the electrostatic potential in that middle, with spin–orbit coupling in the valence edge. It and the interface energy are means of the cell's two interfaces. The interface energy is against the bulk semiconductor and the strained contact, whose strain energy is the learned potential's, at the chemical potentials given, which are in the middle of any range that is left free, and against the pure element for any added atoms. That with no reservoir has each cell at the potentials that favour it least, of those that the two crystals allow. A relaxation has settled once its forces are under 0.12 eV/Å and the next step promises under 0.03 eV, or once they are under 0.35 eV/Å and two steps have gained under 0.03 eV.", "check_against_measurements": {"summary": "The calculated electron barriers were compared with 84 published values, for cleanly laid metals and a few silicides on 16 semiconductors, and their difference between two semiconductors under one contact was 0.42 eV off (root mean square), or 0.38 eV without two partly finished cases. Diamond, SiC, GaN and ZnO were then set aside, as their barriers had been 0.6 to 1.2 eV off in separate checks of changing the contact, and on the other eleven it was 0.30 eV off, against 0.58 eV for predicting none, with barriers that were 0.16 eV too low on average, and nearly 0.4 eV on ZnS, ZnTe and CdTe. The difference between two contacts on one III–V crystal was worse than predicting none, and so was that between two nitrides or other such compounds on Si or Ge. On Ge, counting a later comparison, six of the seven contacts that were calculated under 0.35 eV measure 0.49 to 0.60. The ordered alloys, InAs, GaSb, AlSb, AlP, BP, BAs, BeTe, CdSe, the polar faces of CdS, compound contacts on any of these but Si and Ge, hole barriers, interface energies and the effect of changing the face are unchecked.", "properties": {"electron barrier": {"bar": "missed, with an error in a change of 0.42 eV, against a bar of 0.40 and 1.50 for predicting no change, once two partly finished cases are counted", "least_change_taken_as_resolved": "0.45 eV"}}, "failed": {"a barrier's change between two contacts on one III–V crystal": "an error in a change of 0.22 eV, against a bar of 0.40 and 0.17 for predicting no change", "a barrier's change between two nitrides or other such compounds on Si or Ge": "an error in a change of 0.36 eV, against a bar of 0.40 and 0.26 for predicting no change"}}, "notes": ["every interface is clean and at 0 K; the search lets the outer 3 to 4 Å of each crystal mix, which for a reactive metal can take up most or all of the contact, as that may be only 11 Å thick", "the search is short and can miss the lowest arrangement, and the barriers have no image lowering or band bending", "the k-mesh is shifted to leave out the zone's centre, so states at a band's very edge aren't sampled; a negative barrier means that the Fermi level lies in the band, and its size is rough", "VASP supplied the band edges' small steps from the k-mesh to the true extrema, and the spin–orbit shift"], "caution": "Some of these results are doubtful; see the notes after them.", "electron_barrier_eV": 1.95, "hole_barrier_eV": 0.46, "hse06_band_gap_eV": 2.41, "interface_energy_J_per_m2": 0.24, "interface_energy_with_no_reservoir_J_per_m2": 0.57, "values_are": "means over the cells", "cells_without_a_result": 0, "barrier_standard_error_eV": 0.08, "barrier_standard_error_is": "from these cells' scatter", "chemical_potentials_against_the_elements_eV": {"Be": -0.47, "Te": -0.47, "Cd": 0.0}, "cells": [{"contact_face": "(10-10)", "contact_strains_percent": [-2.1, -4.6], "area_angstrom2": 64.1, "formula": "Be32Cd40Te40", "electron_barrier_eV": 2.1, "hole_barrier_eV": 0.31, "interface_energy_J_per_m2": 0.16, "k_mesh": [4, 4, 1], "largest_force_eV_per_angstrom": 0.082, "relaxation_settled": true, "thickest_mixed_layer_angstrom": 1.6, "contact_atoms": 40, "contact_atoms_over_3.6_angstrom_from_the_semiconductors": 16, "structure_from_the_learned_potential": {"lattice_angstrom": [[8.005, 0.0, 0.0], [0.0, 8.005, 0.0], [2.125, 2.143, 42.239]], "species": ["Cd", "Cd", "Cd", "Cd", "Cd", "Cd", "Cd", "Cd", "Te", "Te", "Cd", "Cd", "Cd", "Cd", "Te", "Te", "Te", "Te", "Be", "Be", "Be", "Be", "Te", "Te", "Te", "Te", "Be", "Be", "Be", "Be", "Te", "Te", "Te", "Te", "Be", "Be", "Be", "Be", "Te", "Te", "Te", "Te", "Be", "Be", "Be", "Be", "Te", "Te", "Te", "Te", "Be", "Be", "Be", "Be", "Te", "Te", "Te", "Te", "Be", "Be", "Be", "Be", "Te", "Te", "Te", "Te", "Be", "Be", "Be", "Be", "Te", "Te", "Te", "Te", "Be", "Be", "Be", "Be", "Te", "Te", "Te", "Te", "Cd", "Cd", "Cd", "Cd", "Te", "Te", "Cd", "Cd", "Cd", "Cd", "Cd", "Cd", "Cd", "Cd", "Cd", "Cd", "Cd", "Cd", "Cd", "Cd", "Cd", "Cd", "Cd", "Cd", "Cd", "Cd", "Cd", "Cd", "Cd", "Cd"], "cartesian_positions_angstrom": [[0.177, 7.583, -17.283], [-0.016, 4.704, -17.482], [2.068, 2.578, -16.667], [5.992, 1.615, -16.89], [4.172, 4.605, -17.156], [3.912, 7.527, -17.322], [6.045, 6.803, -15.423], [1.912, 5.318, -15.398], [6.004, 3.744, -14.858], [2.064, 0.28, -14.843], [4.543, -0.01, -13.238], [3.528, 4.018, -13.29], [0.486, 4.005, -13.253], [7.552, -0.014, -13.256], [4.003, 2.011, -11.335], [8.007, 2.0, -11.327], [4.002, 5.999, -11.293], [8.007, 6.001, -11.284], [6.0, 2.066, -9.94], [2.007, 1.945, -9.94], [6.002, 5.98, -9.92], [2.004, 6.029, -9.919], [6.004, 0.019, -8.517], [2.006, 3.986, -8.513], [6.004, 4.013, -8.47], [2.002, 7.998, -8.474], [0.013, 3.999, -7.079], [4.013, 0.006, -7.08], [3.993, 3.999, -7.076], [7.994, 0.006, -7.08], [4.004, 6.004, -5.66], [4.004, 2.001, -5.653], [0.001, 6.004, -5.661], [0.001, 2.001, -5.654], [6.004, 2.001, -4.245], [6.004, 6.004, -4.245], [2.001, 2.001, -4.245], [2.001, 6.004, -4.245], [6.004, 4.002, -2.83], [6.004, 8.005, -2.83], [2.001, 4.002, -2.83], [2.001, 8.005, -2.83], [0.0, 0.0, -1.415], [0.0, 4.002, -1.415], [4.002, 0.0, -1.415], [4.002, 4.002, -1.415], [0.0, 2.001, 0.0], [0.0, 6.004, 0.0], [4.002, 2.001, 0.0], [4.002, 6.004, 0.0], [2.001, 6.004, 1.415], [2.001, 2.001, 1.415], [6.004, 6.004, 1.415], [6.004, 2.001, 1.415], [2.001, 8.005, 2.83], [2.001, 4.002, 2.83], [6.004, 8.005, 2.83], [6.004, 4.002, 2.83], [4.002, 4.002, 4.245], [4.002, 0.0, 4.245], [8.005, 4.002, 4.245], [8.005, 0.0, 4.245], [4.0, 6.002, 5.655], [4.002, 2.0, 5.654], [-0.001, 6.002, 5.658], [-0.002, 2.0, 5.657], [5.997, 1.989, 7.078], [5.997, 6.014, 7.08], [2.001, 5.991, 7.08], [2.001, 2.01, 7.079], [6.005, 3.999, 8.468], [1.99, 8.001, 8.471], [5.983, -0.0, 8.514], [2.015, 3.999, 8.513], [7.972, 3.995, 9.916], [3.937, 0.003, 9.941], [4.056, 3.996, 9.939], [0.021, -0.001, 9.922], [7.995, 5.996, 11.28], [8.001, 1.998, 11.293], [4.003, 5.999, 11.324], [3.986, 2.002, 11.331], [1.992, 5.51, 13.244], [1.981, 2.49, 13.284], [6.012, 6.464, 13.258], [6.003, 1.454, 13.241], [2.272, 8.006, 14.834], [5.693, 3.937, 14.843], [7.231, 7.953, 15.417], [0.651, 4.096, 15.384], [6.463, 2.094, 17.297], [1.378, 1.835, 17.138], [4.382, 0.01, 16.877], [6.417, 5.838, 17.297], [3.384, 3.94, 16.633], [1.292, 6.046, 17.451], [3.956, 5.762, 18.964], [2.242, 0.049, 19.414], [6.144, 4.053, 19.815], [0.119, 1.953, 19.798], [5.218, 0.774, 19.732], [3.283, 2.881, 19.485], [7.441, 6.902, 19.918], [1.293, 4.697, 20.4], [3.406, 6.832, 21.811], [1.248, 0.736, 22.315], [5.25, 4.88, 22.723], [7.338, 2.925, 22.492], [4.097, 1.991, 22.418], [2.363, 4.158, 23.252], [6.175, -0.004, 22.428], [0.106, 5.907, 22.801]]}, "structure_relaxed_in_r2scan": {"lattice_angstrom": [[8.005, 0.0, 0.0], [0.0, 8.005, 0.0], [2.128, 2.098, 42.368]], "species": ["Cd", "Cd", "Cd", "Cd", "Cd", "Cd", "Cd", "Cd", "Te", "Te", "Cd", "Cd", "Cd", "Cd", "Te", "Te", "Te", "Te", "Be", "Be", "Be", "Be", "Te", "Te", "Te", "Te", "Be", "Be", "Be", "Be", "Te", "Te", "Te", "Te", "Be", "Be", "Be", "Be", "Te", "Te", "Te", "Te", "Be", "Be", "Be", "Be", "Te", "Te", "Te", "Te", "Be", "Be", "Be", "Be", "Te", "Te", "Te", "Te", "Be", "Be", "Be", "Be", "Te", "Te", "Te", "Te", "Be", "Be", "Be", "Be", "Te", "Te", "Te", "Te", "Be", "Be", "Be", "Be", "Te", "Te", "Te", "Te", "Cd", "Cd", "Cd", "Cd", "Te", "Te", "Cd", "Cd", "Cd", "Cd", "Cd", "Cd", "Cd", "Cd", "Cd", "Cd", "Cd", "Cd", "Cd", "Cd", "Cd", "Cd", "Cd", "Cd", "Cd", "Cd", "Cd", "Cd", "Cd", "Cd"], "cartesian_positions_angstrom": [[0.148, 7.615, -17.308], [0.019, 4.746, -17.515], [2.028, 2.573, -16.732], [5.933, 1.635, -16.955], [4.203, 4.577, -17.144], [3.935, 7.488, -17.332], [6.075, 6.712, -15.404], [1.922, 5.325, -15.402], [5.998, 3.671, -14.793], [2.057, 0.29, -14.805], [4.584, 0.002, -13.213], [3.484, 4.018, -13.255], [0.541, 4.009, -13.218], [7.515, -0.007, -13.222], [3.998, 2.012, -11.331], [8.008, 2.003, -11.325], [4.003, 6.003, -11.308], [8.005, 6.0, -11.294], [5.998, 2.071, -9.925], [2.006, 1.935, -9.922], [5.998, 5.972, -9.914], [2.007, 6.039, -9.916], [6.002, 0.017, -8.527], [2.004, 3.989, -8.528], [6.004, 4.013, -8.469], [2.002, 7.996, -8.468], [0.014, 4.0, -7.08], [4.015, 0.004, -7.077], [3.99, 4.0, -7.078], [7.992, 0.004, -7.08], [4.003, 6.003, -5.665], [4.003, 2.002, -5.661], [-0.0, 6.004, -5.666], [0.0, 2.002, -5.662], [6.004, 2.001, -4.245], [6.004, 6.004, -4.245], [2.001, 2.001, -4.245], [2.001, 6.004, -4.245], [6.004, 4.002, -2.83], [6.004, 8.005, -2.83], [2.001, 4.002, -2.83], [2.001, 8.005, -2.83], [0.0, 0.0, -1.415], [0.0, 4.002, -1.415], [4.002, 0.0, -1.415], [4.002, 4.002, -1.415], [0.0, 2.001, 0.0], [0.0, 6.004, 0.0], [4.002, 2.001, 0.0], [4.002, 6.004, 0.0], [2.001, 6.004, 1.415], [2.001, 2.001, 1.415], [6.004, 6.004, 1.415], [6.004, 2.001, 1.415], [2.001, 8.005, 2.83], [2.001, 4.002, 2.83], [6.004, 8.005, 2.83], [6.004, 4.002, 2.83], [4.002, 4.002, 4.245], [4.002, 0.0, 4.245], [8.005, 4.002, 4.245], [8.005, 0.0, 4.245], [4.001, 6.003, 5.66], [4.001, 2.001, 5.659], [-0.001, 6.003, 5.663], [-0.002, 2.001, 5.662], [5.999, 1.988, 7.073], [5.999, 6.016, 7.076], [2.001, 5.989, 7.076], [2.002, 2.012, 7.074], [6.011, 4.0, 8.461], [1.987, 8.003, 8.464], [5.982, 0.002, 8.522], [2.014, 4.0, 8.521], [7.968, 3.995, 9.907], [3.928, 0.006, 9.919], [4.068, 3.998, 9.914], [0.028, 0.004, 9.907], [8.002, 6.001, 11.284], [7.998, 1.999, 11.299], [3.998, 6.0, 11.314], [3.987, 2.006, 11.32], [1.99, 5.456, 13.199], [1.979, 2.524, 13.24], [6.006, 6.501, 13.209], [5.995, 1.415, 13.202], [2.346, 8.004, 14.756], [5.698, 3.947, 14.773], [7.308, 7.928, 15.388], [0.65, 4.083, 15.376], [6.514, 2.087, 17.276], [1.422, 1.793, 17.084], [4.378, 0.067, 16.911], [6.398, 5.851, 17.281], [3.396, 3.991, 16.658], [1.263, 6.021, 17.446], [3.988, 5.805, 18.946], [2.209, 0.002, 19.493], [6.068, 4.04, 20.006], [0.131, 1.985, 19.81], [5.266, 0.847, 19.71], [3.222, 2.836, 19.376], [7.398, 6.892, 19.905], [1.326, 4.717, 20.439], [3.399, 6.798, 21.845], [1.251, 0.752, 22.4], [5.29, 4.916, 22.893], [7.277, 2.869, 22.588], [4.101, 2.068, 22.271], [2.312, 4.108, 23.354], [6.141, -0.014, 22.491], [0.142, 5.93, 22.804]]}}, {"contact_face": "(0001)", "contact_strains_percent": [4.4, -7.0], "area_angstrom2": 96.1, "formula": "Be48Cd73Te57", "electron_barrier_eV": 2.07, "hole_barrier_eV": 0.34, "interface_energy_J_per_m2": 0.16, "rough_electron_barriers_at_the_semiconductors_upper_and_lower_faces_from_the_field_in_its_middle_eV": [2.16, 1.98], "k_mesh": [4, 2, 1], "largest_force_eV_per_angstrom": 0.032, "relaxation_settled": true, "thickest_mixed_layer_angstrom": 1.8, "contact_atoms": 73, "contact_atoms_over_3.6_angstrom_from_the_semiconductors": 50, "structure_from_the_learned_potential": {"lattice_angstrom": [[-8.005, 0.0, 0.0], [-4.002, -12.007, 0.0], [-5.826, -5.165, 44.037]], "species": ["Cd", "Cd", "Cd", "Cd", "Cd", "Cd", "Cd", "Cd", "Cd", "Cd", "Cd", "Cd", "Cd", "Cd", "Cd", "Cd", "Cd", "Cd", "Cd", "Cd", "Cd", "Te", "Cd", "Cd", "Cd", "Cd", "Cd", "Cd", "Te", "Te", "Te", "Te", "Te", "Te", "Be", "Be", "Be", "Be", "Be", "Be", "Te", "Te", "Te", "Te", "Te", "Te", "Be", "Be", "Be", "Be", "Be", "Be", "Te", "Te", "Te", "Te", "Te", "Te", "Be", "Be", "Be", "Be", "Be", "Be", "Te", "Te", "Te", "Te", "Te", "Te", "Be", "Be", "Be", "Be", "Be", "Be", "Te", "Te", "Te", "Te", "Te", "Te", "Be", "Be", "Be", "Be", "Be", "Be", "Te", "Te", "Te", "Te", "Te", "Te", "Be", "Be", "Be", "Be", "Be", "Be", "Te", "Te", "Te", "Te", "Te", "Te", "Be", "Be", "Be", "Be", "Be", "Be", "Te", "Te", "Te", "Te", "Te", "Te", "Be", "Be", "Be", "Be", "Be", "Be", "Te", "Te", "Te", "Te", "Te", "Te", "Cd", "Cd", "Cd", "Cd", "Cd", "Cd", "Cd", "Te", "Te", "Cd", "Cd", "Cd", "Cd", "Cd", "Cd", "Cd", "Cd", "Cd", "Cd", "Cd", "Cd", "Cd", "Cd", "Cd", "Cd", "Cd", "Cd", "Cd", "Cd", "Cd", "Cd", "Cd", "Cd", "Cd", "Cd", "Cd", "Cd", "Cd", "Cd", "Cd", "Cd", "Cd", "Cd", "Cd", "Cd", "Cd", "Cd", "Cd"], "cartesian_positions_angstrom": [[-10.234, -7.87, -18.296], [-1.386, -2.389, -18.885], [-7.074, -9.683, -18.063], [-3.691, -0.445, -18.834], [-6.511, -1.461, -17.889], [-7.064, -4.246, -18.229], [-4.153, -3.354, -18.185], [-4.837, -11.503, -17.938], [-4.658, -6.21, -17.7], [-9.929, -10.674, -18.012], [-1.884, -5.056, -17.748], [-7.56, -6.971, -17.332], [-4.175, -8.929, -16.294], [-8.578, -9.453, -15.58], [-8.573, -1.59, -15.656], [-3.512, -1.427, -15.872], [-5.907, -3.143, -15.512], [-10.166, -11.878, -15.272], [-5.967, -10.874, -15.18], [-5.97, -6.173, -15.014], [-10.157, -7.149, -14.923], [-1.916, -4.213, -14.835], [-4.517, -8.094, -13.381], [-7.638, -7.928, -13.342], [-7.958, -11.96, -13.322], [-12.078, -12.007, -13.193], [-7.523, -4.074, -13.225], [-4.343, -4.064, -13.234], [-4.016, -9.958, -11.305], [-7.988, -9.958, -11.337], [-4.006, -1.99, -11.35], [-7.982, -2.047, -11.3], [-4.017, -6.071, -11.306], [-7.978, -6.031, -11.255], [-9.989, -9.964, -9.943], [-2.012, -6.0, -9.927], [-2.005, -2.035, -9.946], [-6.013, -10.012, -9.916], [-5.986, -1.974, -9.923], [-5.984, -6.017, -9.885], [-2.0, -0.019, -8.512], [-9.999, -11.981, -8.513], [-2.009, -4.007, -8.496], [-10.003, -7.996, -8.487], [-5.992, -3.99, -8.489], [-6.0, -8.02, -8.467], [-8.002, -12.004, -7.086], [-3.999, -12.006, -7.091], [-8.001, -3.997, -7.083], [-4.003, -4.0, -7.068], [-3.999, -8.011, -7.065], [-8.003, -8.005, -7.065], [-8.004, -5.998, -5.66], [-8.004, -1.997, -5.665], [-4.001, -6.005, -5.655], [-4.002, -1.997, -5.66], [-8.004, -10.01, -5.658], [-4.001, -10.014, -5.657], [-6.004, -10.006, -4.245], [-6.004, -6.004, -4.245], [-10.006, -10.006, -4.245], [-2.001, -6.004, -4.245], [-2.001, -2.001, -4.245], [-6.004, -2.001, -4.245], [-6.004, -8.005, -2.83], [-6.004, -4.002, -2.83], [-10.006, -8.005, -2.83], [-2.001, -4.002, -2.83], [-2.001, 0.0, -2.83], [-6.004, 0.0, -2.83], [-4.002, -12.007, -1.415], [-4.002, -8.005, -1.415], [-8.005, -12.007, -1.415], [-8.005, -8.005, -1.415], [-8.005, -4.002, -1.415], [-4.002, -4.002, -1.415], [-4.002, -10.006, 0.0], [-4.002, -6.004, 0.0], [-8.005, -10.006, 0.0], [-8.005, -6.004, 0.0], [-8.005, -2.001, 0.0], [-4.002, -2.001, 0.0], [-6.004, -2.001, 1.415], [-10.006, -10.006, 1.415], [-2.001, -2.001, 1.415], [-6.004, -10.006, 1.415], [-6.004, -6.004, 1.415], [-2.001, -6.004, 1.415], [-6.004, 0.0, 2.83], [-10.006, -8.005, 2.83], [-2.001, 0.0, 2.83], [-6.004, -8.005, 2.83], [-6.004, -4.002, 2.83], [-2.001, -4.002, 2.83], [-4.002, -4.002, 4.245], [-8.005, -12.007, 4.245], [-8.005, -4.002, 4.245], [-4.002, -12.007, 4.245], [-4.002, -8.005, 4.245], [-8.005, -8.005, 4.245], [-4.001, -2.007, 5.65], [-8.007, -9.998, 5.656], [-8.008, -2.009, 5.651], [-4.0, -10.001, 5.653], [-4.006, -6.005, 5.664], [-8.004, -6.006, 5.668], [-6.004, -2.01, 7.063], [-2.004, -2.005, 7.074], [-6.002, -9.997, 7.069], [-2.006, -6.007, 7.086], [-10.009, -9.996, 7.082], [-6.004, -6.002, 7.101], [-6.003, -0.009, 8.452], [-6.001, -12.001, 8.459], [-2.013, -4.008, 8.496], [-6.007, -3.99, 8.509], [-6.001, -8.016, 8.514], [-10.015, -7.999, 8.518], [-4.006, -0.01, 9.873], [-12.0, -12.003, 9.882], [-8.024, -3.99, 9.933], [-4.003, -4.008, 9.95], [-8.002, -8.01, 9.944], [-4.014, -8.004, 9.976], [-8.055, -10.049, 11.279], [-3.948, -1.981, 11.295], [-8.081, -1.966, 11.288], [-3.908, -10.044, 11.315], [-7.968, -5.995, 11.298], [-4.076, -5.99, 11.357], [-6.013, -1.747, 13.128], [-5.964, -10.544, 13.08], [-2.0, -6.007, 13.198], [-9.96, -10.77, 13.338], [-2.035, -1.444, 13.369], [-6.048, -5.821, 13.411], [-7.005, -8.438, 14.672], [-9.995, -8.28, 14.906], [-1.624, -3.806, 14.92], [-6.369, -3.482, 15.351], [-5.886, -0.543, 15.63], [-6.092, -11.577, 15.669], [-5.964, -6.233, 16.253], [-3.49, -1.718, 17.143], [-11.465, -10.666, 17.252], [-3.622, -7.475, 17.461], [-3.634, -4.655, 16.748], [-8.341, -1.52, 17.105], [-7.469, -4.234, 17.91], [-6.056, -9.178, 17.354], [-8.605, -7.09, 17.203], [-8.463, -10.88, 17.49], [-9.635, -8.142, 19.972], [-6.832, -7.144, 19.518], [-4.277, -6.368, 20.626], [-9.888, -5.33, 19.282], [-10.003, -11.005, 20.136], [-7.13, -10.05, 20.085], [-4.333, -9.219, 19.843], [-6.429, -1.75, 20.785], [-3.618, -0.864, 20.126], [-4.802, -11.933, 20.817], [-6.698, -4.561, 20.777], [-4.379, -3.541, 19.332], [-1.188, -2.597, 19.765], [-3.03, -7.372, 23.248], [-8.372, -6.42, 22.261], [-5.499, -5.661, 23.49], [-2.809, -4.494, 22.272], [-3.39, -10.227, 23.169], [-8.629, -9.239, 22.711], [-5.758, -8.403, 22.454], [-7.686, -0.945, 24.06], [-5.019, -0.029, 23.009], [-6.282, -11.043, 23.597], [-8.035, -3.677, 23.22], [-5.124, -2.843, 23.507], [-2.356, -1.781, 22.823]]}, "structure_relaxed_in_r2scan": {"lattice_angstrom": [[-8.005, 0.0, 0.0], [-4.002, -12.007, 0.0], [-5.627, -5.148, 44.331]], "species": ["Cd", "Cd", "Cd", "Cd", "Cd", "Cd", "Cd", "Cd", "Cd", "Cd", "Cd", "Cd", "Cd", "Cd", "Cd", "Cd", "Cd", "Cd", "Cd", "Cd", "Cd", "Te", "Cd", "Cd", "Cd", "Cd", "Cd", "Cd", "Te", "Te", "Te", "Te", "Te", "Te", "Be", "Be", "Be", "Be", "Be", "Be", "Te", "Te", "Te", "Te", "Te", "Te", "Be", "Be", "Be", "Be", "Be", "Be", "Te", "Te", "Te", "Te", "Te", "Te", "Be", "Be", "Be", "Be", "Be", "Be", "Te", "Te", "Te", "Te", "Te", "Te", "Be", "Be", "Be", "Be", "Be", "Be", "Te", "Te", "Te", "Te", "Te", "Te", "Be", "Be", "Be", "Be", "Be", "Be", "Te", "Te", "Te", "Te", "Te", "Te", "Be", "Be", "Be", "Be", "Be", "Be", "Te", "Te", "Te", "Te", "Te", "Te", "Be", "Be", "Be", "Be", "Be", "Be", "Te", "Te", "Te", "Te", "Te", "Te", "Be", "Be", "Be", "Be", "Be", "Be", "Te", "Te", "Te", "Te", "Te", "Te", "Cd", "Cd", "Cd", "Cd", "Cd", "Cd", "Cd", "Te", "Te", "Cd", "Cd", "Cd", "Cd", "Cd", "Cd", "Cd", "Cd", "Cd", "Cd", "Cd", "Cd", "Cd", "Cd", "Cd", "Cd", "Cd", "Cd", "Cd", "Cd", "Cd", "Cd", "Cd", "Cd", "Cd", "Cd", "Cd", "Cd", "Cd", "Cd", "Cd", "Cd", "Cd", "Cd", "Cd", "Cd", "Cd", "Cd", "Cd"], "cartesian_positions_angstrom": [[-10.325, -7.799, -18.498], [-1.437, -2.458, -18.985], [-7.173, -9.761, -18.078], [-3.792, -0.447, -18.924], [-6.586, -1.416, -18.071], [-7.087, -4.249, -18.086], [-4.187, -3.296, -18.097], [-4.904, -11.521, -18.142], [-4.727, -6.176, -17.8], [-10.05, -10.579, -17.857], [-1.906, -5.057, -17.633], [-7.616, -7.016, -17.485], [-4.119, -8.827, -16.268], [-8.557, -9.489, -15.491], [-8.502, -1.565, -15.665], [-3.414, -1.523, -15.749], [-5.869, -3.064, -15.508], [-10.052, -11.993, -15.245], [-5.92, -10.882, -15.265], [-6.081, -6.274, -15.095], [-10.091, -7.255, -14.618], [-1.894, -4.344, -14.74], [-4.586, -8.086, -13.376], [-7.542, -7.98, -13.256], [-7.888, -11.883, -13.306], [-12.1, -11.968, -13.227], [-7.42, -4.063, -13.2], [-4.388, -4.035, -13.192], [-4.015, -9.951, -11.307], [-7.984, -9.961, -11.268], [-3.984, -1.95, -11.354], [-7.983, -2.017, -11.324], [-4.018, -6.07, -11.316], [-7.975, -6.015, -11.254], [-10.004, -9.964, -9.911], [-2.012, -5.988, -9.92], [-1.992, -2.026, -9.934], [-5.992, -10.019, -9.882], [-5.983, -1.953, -9.933], [-5.983, -6.025, -9.877], [-1.991, -0.021, -8.498], [-10.003, -11.98, -8.503], [-2.006, -4.0, -8.5], [-10.005, -7.983, -8.483], [-5.987, -3.98, -8.51], [-5.992, -8.015, -8.46], [-8.0, -12.003, -7.082], [-3.996, -12.008, -7.077], [-7.993, -3.994, -7.09], [-4.004, -3.992, -7.076], [-3.996, -8.003, -7.056], [-8.0, -8.001, -7.064], [-8.002, -5.994, -5.666], [-8.002, -2.0, -5.665], [-4.002, -5.995, -5.66], [-4.003, -1.994, -5.663], [-8.004, -10.006, -5.661], [-3.999, -10.009, -5.658], [-6.004, -10.006, -4.245], [-6.004, -6.004, -4.245], [-10.006, -10.006, -4.245], [-2.001, -6.004, -4.245], [-2.001, -2.001, -4.245], [-6.004, -2.001, -4.245], [-6.004, -8.005, -2.83], [-6.004, -4.002, -2.83], [-10.006, -8.005, -2.83], [-2.001, -4.002, -2.83], [-2.001, 0.0, -2.83], [-6.004, 0.0, -2.83], [-4.002, -12.007, -1.415], [-4.002, -8.005, -1.415], [-8.005, -12.007, -1.415], [-8.005, -8.005, -1.415], [-8.005, -4.002, -1.415], [-4.002, -4.002, -1.415], [-4.002, -10.006, 0.0], [-4.002, -6.004, 0.0], [-8.005, -10.006, 0.0], [-8.005, -6.004, 0.0], [-8.005, -2.001, 0.0], [-4.002, -2.001, 0.0], [-6.004, -2.001, 1.415], [-10.006, -10.006, 1.415], [-2.001, -2.001, 1.415], [-6.004, -10.006, 1.415], [-6.004, -6.004, 1.415], [-2.001, -6.004, 1.415], [-6.004, 0.0, 2.83], [-10.006, -8.005, 2.83], [-2.001, 0.0, 2.83], [-6.004, -8.005, 2.83], [-6.004, -4.002, 2.83], [-2.001, -4.002, 2.83], [-4.002, -4.002, 4.245], [-8.005, -12.007, 4.245], [-8.005, -4.002, 4.245], [-4.002, -12.007, 4.245], [-4.002, -8.005, 4.245], [-8.005, -8.005, 4.245], [-4.003, -2.003, 5.65], [-8.008, -9.999, 5.654], [-8.007, -2.004, 5.651], [-4.001, -10.001, 5.651], [-4.009, -6.002, 5.66], [-8.004, -6.003, 5.663], [-6.004, -1.998, 7.058], [-2.004, -1.998, 7.066], [-6.003, -9.998, 7.059], [-2.007, -6.0, 7.072], [-10.009, -9.993, 7.073], [-6.004, -5.996, 7.09], [-6.002, 0.002, 8.453], [-5.998, -11.996, 8.455], [-2.014, -4.003, 8.483], [-6.009, -3.979, 8.497], [-5.996, -8.012, 8.493], [-10.017, -7.987, 8.502], [-3.999, 0.011, 9.858], [-11.999, -11.989, 9.872], [-8.027, -3.981, 9.906], [-4.002, -3.993, 9.92], [-7.999, -7.99, 9.9], [-4.013, -7.993, 9.942], [-8.065, -10.011, 11.257], [-3.946, -1.969, 11.276], [-8.104, -1.961, 11.274], [-3.907, -10.025, 11.301], [-7.96, -5.985, 11.274], [-4.101, -5.98, 11.331], [-6.024, -1.788, 13.088], [-5.981, -10.552, 13.034], [-2.017, -6.033, 13.121], [-9.956, -10.836, 13.27], [-2.048, -1.436, 13.348], [-6.058, -5.855, 13.396], [-6.993, -8.399, 14.647], [-9.93, -8.281, 14.86], [-1.647, -3.832, 14.849], [-6.388, -3.503, 15.301], [-5.839, -0.542, 15.57], [-6.137, -11.567, 15.633], [-5.939, -6.215, 16.263], [-3.489, -1.72, 17.155], [-11.475, -10.636, 17.064], [-3.577, -7.502, 17.369], [-3.6, -4.648, 16.766], [-8.335, -1.489, 16.972], [-7.531, -4.177, 17.854], [-6.08, -9.164, 17.307], [-8.611, -6.948, 17.167], [-8.467, -10.939, 17.473], [-9.606, -8.171, 19.907], [-6.784, -7.186, 19.508], [-4.221, -6.407, 20.733], [-9.899, -5.312, 19.323], [-10.021, -11.022, 20.252], [-7.154, -10.074, 20.022], [-4.316, -9.235, 19.769], [-6.428, -1.795, 20.846], [-3.652, -0.884, 20.207], [-4.819, -11.893, 20.895], [-6.788, -4.583, 20.733], [-4.399, -3.552, 19.334], [-1.191, -2.514, 19.663], [-2.944, -7.425, 23.493], [-8.387, -6.448, 22.329], [-5.565, -5.704, 23.476], [-2.805, -4.553, 22.513], [-3.352, -10.235, 23.491], [-8.592, -9.294, 22.726], [-5.679, -8.516, 22.518], [-7.708, -0.96, 24.246], [-5.034, -0.119, 23.074], [-6.274, -11.032, 23.812], [-8.012, -3.645, 23.28], [-5.063, -2.889, 23.872], [-2.354, -1.766, 22.778]]}}, {"contact_face": "(0001)", "contact_strains_percent": [1.0, -2.8], "area_angstrom2": 112.1, "formula": "Be56Cd59Te63", "electron_barrier_eV": 1.81, "hole_barrier_eV": 0.6, "interface_energy_J_per_m2": 0.35, "k_mesh": [4, 2, 1], "largest_force_eV_per_angstrom": 0.097, "relaxation_settled": true, "thickest_mixed_layer_angstrom": 0.0, "contact_atoms": 59, "contact_atoms_over_3.6_angstrom_from_the_semiconductors": 45, "structure_from_the_learned_potential": {"lattice_angstrom": [[4.002, 8.005, 0.0], [-12.007, 4.002, 0.0], [1.622, -4.332, 37.27]], "species": ["Cd", "Cd", "Cd", "Cd", "Cd", "Cd", "Cd", "Cd", "Cd", "Cd", "Cd", "Cd", "Cd", "Cd", "Cd", "Cd", "Cd", "Cd", "Cd", "Cd", "Cd", "Cd", "Te", "Te", "Te", "Te", "Te", "Te", "Te", "Be", "Be", "Be", "Be", "Be", "Be", "Be", "Te", "Te", "Te", "Te", "Te", "Te", "Te", "Be", "Be", "Be", "Be", "Be", "Be", "Be", "Te", "Te", "Te", "Te", "Te", "Te", "Te", "Be", "Be", "Be", "Be", "Be", "Be", "Be", "Te", "Te", "Te", "Te", "Te", "Te", "Te", "Be", "Be", "Be", "Be", "Be", "Be", "Be", "Te", "Te", "Te", "Te", "Te", "Te", "Te", "Be", "Be", "Be", "Be", "Be", "Be", "Be", "Te", "Te", "Te", "Te", "Te", "Te", "Te", "Be", "Be", "Be", "Be", "Be", "Be", "Be", "Te", "Te", "Te", "Te", "Te", "Te", "Te", "Be", "Be", "Be", "Be", "Be", "Be", "Be", "Te", "Te", "Te", "Te", "Te", "Te", "Te", "Be", "Be", "Be", "Be", "Be", "Be", "Be", "Te", "Te", "Te", "Te", "Te", "Te", "Te", "Cd", "Cd", "Cd", "Cd", "Cd", "Cd", "Cd", "Cd", "Cd", "Cd", "Cd", "Cd", "Cd", "Cd", "Cd", "Cd", "Cd", "Cd", "Cd", "Cd", "Cd", "Cd", "Cd", "Cd", "Cd", "Cd", "Cd", "Cd", "Cd", "Cd", "Cd", "Cd", "Cd", "Cd", "Cd", "Cd", "Cd"], "cartesian_positions_angstrom": [[-4.277, 4.518, -16.158], [-0.006, 7.351, -16.063], [0.258, 2.336, -15.722], [-8.82, 6.57, -15.856], [-4.508, 9.55, -15.859], [-7.425, 9.283, -15.929], [-7.146, 4.199, -16.054], [-2.943, 7.131, -15.899], [2.89, 7.661, -15.859], [-10.13, 3.93, -15.685], [-1.38, 4.79, -15.476], [-2.688, 2.052, -15.462], [-1.624, 9.833, -15.359], [1.667, 5.071, -15.294], [-5.928, 6.766, -15.25], [-0.237, 8.07, -13.303], [-8.116, 8.003, -13.316], [-4.165, 8.049, -13.286], [-3.474, 3.992, -13.306], [-8.54, 3.995, -13.286], [-11.646, 4.03, -13.256], [0.08, 3.896, -13.152], [-3.98, 5.987, -11.365], [-4.011, 10.026, -11.32], [-8.001, 9.996, -11.328], [-0.002, 6.043, -11.341], [-8.019, 5.994, -11.337], [-3.987, 2.032, -11.297], [0.008, 1.943, -11.217], [-5.993, 5.978, -9.965], [-5.999, 2.029, -9.927], [-6.004, 9.986, -9.92], [2.001, 6.029, -9.935], [-1.999, 6.02, -9.934], [-2.021, 1.982, -9.874], [-9.975, 6.011, -9.882], [-6.002, 7.981, -8.518], [-6.006, 4.012, -8.5], [-2.003, 8.017, -8.51], [2.006, 4.022, -8.497], [-1.995, 4.014, -8.498], [-10.0, 3.99, -8.486], [2.002, 7.994, -8.473], [-4.0, 4.011, -7.08], [-4.005, 8.002, -7.085], [-7.998, 8.005, -7.08], [0.004, 4.01, -7.075], [-8.004, 3.998, -7.07], [-0.01, 8.007, -7.072], [-12.0, 3.999, -7.064], [0.002, 2.004, -5.664], [-0.001, 6.006, -5.66], [-8.004, 6.002, -5.663], [-8.0, 10.002, -5.659], [-4.002, 2.006, -5.665], [-4.002, 6.004, -5.662], [-4.0, 10.0, -5.662], [-6.004, 10.006, -4.245], [-10.006, 6.004, -4.245], [-6.004, 2.001, -4.245], [-6.004, 6.004, -4.245], [2.001, 6.004, -4.245], [-2.001, 2.001, -4.245], [-2.001, 6.004, -4.245], [-10.006, 4.002, -2.83], [-10.006, 8.005, -2.83], [-6.004, 4.002, -2.83], [-6.004, 8.005, -2.83], [2.001, 8.005, -2.83], [-2.001, 4.002, -2.83], [-2.001, 8.005, -2.83], [-4.002, 8.005, -1.415], [-8.005, 4.002, -1.415], [0.0, 8.005, -1.415], [-4.002, 4.002, -1.415], [-8.005, 8.005, -1.415], [4.002, 8.005, -1.415], [0.0, 4.002, -1.415], [-4.002, 10.006, 0.0], [-8.005, 6.004, 0.0], [-4.002, 2.001, 0.0], [-4.002, 6.004, 0.0], [-8.005, 10.006, 0.0], [0.0, 2.001, 0.0], [0.0, 6.004, 0.0], [-2.001, 6.004, 1.415], [-2.001, 10.006, 1.415], [2.001, 6.004, 1.415], [-2.001, 2.001, 1.415], [-6.004, 6.004, 1.415], [-6.004, 10.006, 1.415], [-10.006, 6.004, 1.415], [-2.001, 8.005, 2.83], [-6.004, 4.002, 2.83], [2.001, 8.005, 2.83], [-2.001, 4.002, 2.83], [-6.004, 8.005, 2.83], [-10.006, 4.002, 2.83], [-10.006, 8.005, 2.83], [0.0, 4.002, 4.245], [0.0, 8.005, 4.245], [-8.005, 8.005, 4.245], [4.002, 8.005, 4.245], [-4.002, 4.002, 4.245], [-4.002, 8.005, 4.245], [-8.005, 4.002, 4.245], [-0.0, 6.003, 5.659], [-4.0, 1.999, 5.663], [-8.001, 10.004, 5.657], [0.006, 2.0, 5.663], [-4.014, 6.005, 5.662], [-4.008, 10.004, 5.66], [-8.01, 6.002, 5.663], [-2.01, 6.01, 7.06], [-6.008, 2.002, 7.067], [2.005, 6.002, 7.065], [-1.994, 1.997, 7.074], [-6.018, 6.012, 7.086], [-6.007, 10.001, 7.082], [-10.005, 6.0, 7.088], [-2.017, 8.004, 8.477], [2.018, 7.992, 8.485], [-2.001, 4.011, 8.479], [-6.009, 3.998, 8.494], [-10.003, 8.013, 8.499], [-10.003, 3.99, 8.508], [-6.028, 8.009, 8.519], [-0.002, 7.993, 9.874], [-0.004, 4.02, 9.899], [-4.013, 8.011, 9.922], [-4.001, 4.01, 9.896], [-7.998, 3.988, 9.928], [-7.994, 11.984, 9.942], [-8.038, 8.022, 9.966], [-4.008, 1.995, 11.242], [0.031, 6.014, 11.29], [-0.017, 2.018, 11.271], [-3.98, 5.998, 11.303], [-4.04, 9.995, 11.341], [-8.008, 5.985, 11.314], [-7.996, 10.006, 11.418], [-1.981, 9.672, 13.209], [-2.017, 1.701, 13.209], [-1.958, 6.335, 13.24], [-10.043, 5.756, 13.226], [-5.974, 6.214, 13.248], [1.976, 6.423, 13.337], [-5.975, 9.669, 13.42], [-7.485, 7.547, 15.394], [-11.691, 4.419, 15.3], [-4.184, 2.737, 15.423], [-4.534, 7.783, 15.438], [0.019, 5.578, 15.646], [1.363, 8.222, 15.588], [-1.589, 8.009, 15.571], [-8.748, 4.791, 15.663], [-7.163, 2.437, 15.872], [1.653, 3.236, 15.84], [-2.962, 5.322, 15.883], [-1.241, 2.954, 15.818], [-5.853, 5.069, 15.965], [-8.97, 9.875, 16.169], [-6.072, 10.197, 16.29], [-8.944, 8.078, 18.702], [-7.643, 10.794, 19.056], [1.423, 6.445, 18.712], [-1.455, 6.204, 18.508], [-10.3, 5.365, 18.426], [-1.193, 1.085, 18.283], [-0.15, 8.897, 18.253], [-3.085, 8.614, 18.452], [-6.014, 8.335, 18.639], [0.099, 3.798, 18.727], [-2.829, 3.491, 18.713], [-5.713, 3.26, 18.725], [-8.662, 3.066, 18.918], [-4.389, 5.968, 18.64], [-7.368, 5.689, 18.547]]}, "structure_relaxed_in_r2scan": {"lattice_angstrom": [[4.002, 8.005, 0.0], [-12.007, 4.002, 0.0], [1.879, -4.321, 37.252]], "species": ["Cd", "Cd", "Cd", "Cd", "Cd", "Cd", "Cd", "Cd", "Cd", "Cd", "Cd", "Cd", "Cd", "Cd", "Cd", "Cd", "Cd", "Cd", "Cd", "Cd", "Cd", "Cd", "Te", "Te", "Te", "Te", "Te", "Te", "Te", "Be", "Be", "Be", "Be", "Be", "Be", "Be", "Te", "Te", "Te", "Te", "Te", "Te", "Te", "Be", "Be", "Be", "Be", "Be", "Be", "Be", "Te", "Te", "Te", "Te", "Te", "Te", "Te", "Be", "Be", "Be", "Be", "Be", "Be", "Be", "Te", "Te", "Te", "Te", "Te", "Te", "Te", "Be", "Be", "Be", "Be", "Be", "Be", "Be", "Te", "Te", "Te", "Te", "Te", "Te", "Te", "Be", "Be", "Be", "Be", "Be", "Be", "Be", "Te", "Te", "Te", "Te", "Te", "Te", "Te", "Be", "Be", "Be", "Be", "Be", "Be", "Be", "Te", "Te", "Te", "Te", "Te", "Te", "Te", "Be", "Be", "Be", "Be", "Be", "Be", "Be", "Te", "Te", "Te", "Te", "Te", "Te", "Te", "Be", "Be", "Be", "Be", "Be", "Be", "Be", "Te", "Te", "Te", "Te", "Te", "Te", "Te", "Cd", "Cd", "Cd", "Cd", "Cd", "Cd", "Cd", "Cd", "Cd", "Cd", "Cd", "Cd", "Cd", "Cd", "Cd", "Cd", "Cd", "Cd", "Cd", "Cd", "Cd", "Cd", "Cd", "Cd", "Cd", "Cd", "Cd", "Cd", "Cd", "Cd", "Cd", "Cd", "Cd", "Cd", "Cd", "Cd", "Cd"], "cartesian_positions_angstrom": [[-4.36, 4.353, -16.04], [-0.099, 7.176, -16.051], [0.194, 2.199, -15.853], [-8.824, 6.474, -16.007], [-4.582, 9.448, -15.955], [-7.491, 9.186, -15.918], [-7.234, 4.098, -16.051], [-3.048, 6.917, -16.13], [2.844, 7.575, -15.824], [-10.147, 3.839, -15.512], [-1.45, 4.641, -15.43], [-2.823, 1.924, -15.626], [-1.732, 9.69, -15.364], [1.588, 4.917, -15.431], [-5.942, 6.745, -15.413], [-0.526, 8.143, -13.234], [-8.621, 7.996, -13.296], [-3.745, 8.063, -13.412], [-2.883, 3.939, -13.061], [-8.785, 3.963, -13.054], [-11.664, 4.063, -13.168], [0.145, 3.979, -13.129], [-3.956, 6.022, -11.422], [-3.964, 9.96, -11.294], [-8.022, 9.976, -11.322], [0.026, 6.116, -11.306], [-7.995, 6.038, -11.339], [-3.961, 2.06, -11.242], [0.014, 2.002, -11.183], [-5.959, 6.016, -9.975], [-5.981, 2.064, -9.89], [-5.993, 9.962, -9.932], [2.023, 6.06, -9.897], [-2.0, 6.055, -9.942], [-2.005, 1.99, -9.828], [-9.95, 6.022, -9.87], [-5.991, 7.989, -8.505], [-5.996, 4.048, -8.497], [-1.987, 8.036, -8.492], [2.008, 4.033, -8.481], [-1.998, 4.045, -8.491], [-9.984, 3.984, -8.5], [2.021, 8.009, -8.435], [-3.994, 4.029, -7.076], [-3.992, 8.017, -7.082], [-7.993, 8.01, -7.078], [0.004, 4.021, -7.073], [-7.997, 4.013, -7.078], [0.0, 8.013, -7.059], [-11.976, 4.004, -7.061], [0.005, 2.011, -5.661], [-0.001, 6.012, -5.65], [-8.007, 6.01, -5.66], [-7.994, 10.006, -5.654], [-4.002, 2.019, -5.661], [-4.001, 6.02, -5.657], [-3.998, 10.014, -5.662], [-6.004, 10.006, -4.245], [-10.006, 6.004, -4.245], [-6.004, 2.001, -4.245], [-6.004, 6.004, -4.245], [2.001, 6.004, -4.245], [-2.001, 2.001, -4.245], [-2.001, 6.004, -4.245], [-10.006, 4.002, -2.83], [-10.006, 8.005, -2.83], [-6.004, 4.002, -2.83], [-6.004, 8.005, -2.83], [2.001, 8.005, -2.83], [-2.001, 4.002, -2.83], [-2.001, 8.005, -2.83], [-4.002, 8.005, -1.415], [-8.005, 4.002, -1.415], [0.0, 8.005, -1.415], [-4.002, 4.002, -1.415], [-8.005, 8.005, -1.415], [4.002, 8.005, -1.415], [0.0, 4.002, -1.415], [-4.002, 10.006, 0.0], [-8.005, 6.004, 0.0], [-4.002, 2.001, 0.0], [-4.002, 6.004, 0.0], [-8.005, 10.006, 0.0], [0.0, 2.001, 0.0], [0.0, 6.004, 0.0], [-2.001, 6.004, 1.415], [-2.001, 10.006, 1.415], [2.001, 6.004, 1.415], [-2.001, 2.001, 1.415], [-6.004, 6.004, 1.415], [-6.004, 10.006, 1.415], [-10.006, 6.004, 1.415], [-2.001, 8.005, 2.83], [-6.004, 4.002, 2.83], [2.001, 8.005, 2.83], [-2.001, 4.002, 2.83], [-6.004, 8.005, 2.83], [-10.006, 4.002, 2.83], [-10.006, 8.005, 2.83], [0.0, 4.002, 4.245], [0.0, 8.005, 4.245], [-8.005, 8.005, 4.245], [4.002, 8.005, 4.245], [-4.002, 4.002, 4.245], [-4.002, 8.005, 4.245], [-8.005, 4.002, 4.245], [-0.019, 6.007, 5.655], [-4.014, 2.0, 5.658], [-8.008, 10.007, 5.658], [-0.01, 2.001, 5.66], [-4.022, 6.009, 5.66], [-4.012, 10.006, 5.663], [-8.012, 6.005, 5.66], [-2.027, 6.023, 7.068], [-6.015, 1.999, 7.075], [1.986, 6.011, 7.052], [-2.016, 2.004, 7.07], [-6.021, 6.018, 7.087], [-6.012, 10.006, 7.085], [-10.014, 5.997, 7.069], [-2.039, 8.012, 8.5], [1.985, 7.999, 8.47], [-2.035, 4.022, 8.474], [-6.012, 4.004, 8.488], [-10.031, 8.011, 8.459], [-10.004, 4.004, 8.5], [-6.034, 8.016, 8.521], [-0.018, 8.005, 9.888], [-0.025, 4.025, 9.85], [-4.032, 8.025, 9.957], [-4.024, 4.023, 9.911], [-7.987, 4.001, 9.924], [-8.023, 12.013, 9.89], [-8.08, 8.023, 9.916], [-4.054, 2.015, 11.272], [0.004, 5.995, 11.272], [-0.074, 2.037, 11.225], [-4.034, 6.005, 11.356], [-4.065, 10.027, 11.385], [-8.008, 6.01, 11.291], [-8.033, 10.023, 11.332], [-2.009, 9.56, 13.252], [-2.045, 1.588, 13.19], [-1.972, 6.558, 13.183], [-10.083, 5.31, 13.02], [-6.038, 6.622, 13.242], [1.968, 6.609, 13.224], [-6.1, 9.557, 13.391], [-7.394, 7.501, 15.657], [-11.631, 4.406, 15.222], [-4.149, 2.658, 15.56], [-4.491, 7.717, 15.762], [0.086, 5.511, 15.622], [1.421, 8.164, 15.61], [-1.551, 7.953, 15.615], [-8.669, 4.742, 15.456], [-7.131, 2.407, 15.967], [1.743, 3.182, 15.712], [-2.896, 5.25, 15.938], [-1.169, 2.911, 15.831], [-5.806, 5.021, 15.913], [-8.922, 9.849, 16.115], [-6.029, 10.255, 16.278], [-8.89, 8.053, 18.694], [-7.573, 10.844, 19.126], [1.507, 6.441, 18.61], [-1.382, 6.18, 18.479], [-10.211, 5.304, 18.057], [-1.095, 1.043, 18.181], [-0.068, 8.874, 18.354], [-3.026, 8.594, 18.447], [-5.994, 8.304, 18.478], [0.228, 3.756, 18.774], [-2.726, 3.482, 18.631], [-5.636, 3.281, 18.605], [-8.604, 3.061, 18.915], [-4.325, 5.976, 18.777], [-7.333, 5.656, 18.621]]}}, {"contact_face": "(0001)", "contact_strains_percent": [6.1, -0.9], "area_angstrom2": 96.1, "formula": "Be48Cd59Te55", "electron_barrier_eV": 1.82, "hole_barrier_eV": 0.59, "interface_energy_J_per_m2": 0.3, "k_mesh": [4, 4, 1], "largest_force_eV_per_angstrom": 0.062, "relaxation_settled": true, "thickest_mixed_layer_angstrom": 1.5, "contact_atoms": 59, "contact_atoms_over_3.6_angstrom_from_the_semiconductors": 43, "structure_from_the_learned_potential": {"lattice_angstrom": [[4.002, 8.005, 0.0], [-8.005, 8.005, 0.0], [2.888, -1.596, 39.377]], "species": ["Cd", "Cd", "Cd", "Cd", "Cd", "Cd", "Cd", "Cd", "Cd", "Cd", "Cd", "Cd", "Cd", "Cd", "Cd", "Cd", "Cd", "Cd", "Te", "Te", "Te", "Te", "Te", "Te", "Be", "Be", "Be", "Be", "Be", "Be", "Te", "Te", "Te", "Te", "Te", "Te", "Be", "Be", "Be", "Be", "Be", "Be", "Te", "Te", "Te", "Te", "Te", "Te", "Be", "Be", "Be", "Be", "Be", "Be", "Te", "Te", "Te", "Te", "Te", "Te", "Be", "Be", "Be", "Be", "Be", "Be", "Te", "Te", "Te", "Te", "Te", "Te", "Be", "Be", "Be", "Be", "Be", "Be", "Te", "Te", "Te", "Te", "Te", "Te", "Be", "Be", "Be", "Be", "Be", "Be", "Te", "Te", "Te", "Te", "Te", "Te", "Be", "Be", "Be", "Be", "Be", "Be", "Te", "Te", "Te", "Te", "Te", "Te", "Be", "Be", "Be", "Be", "Be", "Be", "Te", "Te", "Te", "Te", "Te", "Te", "Cd", "Cd", "Cd", "Cd", "Cd", "Cd", "Te", "Cd", "Cd", "Cd", "Cd", "Cd", "Cd", "Cd", "Cd", "Cd", "Cd", "Cd", "Cd", "Cd", "Cd", "Cd", "Cd", "Cd", "Cd", "Cd", "Cd", "Cd", "Cd", "Cd", "Cd", "Cd", "Cd", "Cd", "Cd", "Cd", "Cd", "Cd", "Cd", "Cd", "Cd", "Cd"], "cartesian_positions_angstrom": [[0.108, 5.39, -15.819], [-7.434, 8.019, -15.821], [-0.097, 10.55, -15.783], [-3.072, 10.602, -15.712], [-4.552, 7.968, -15.802], [-4.934, 13.382, -15.672], [-2.868, 5.276, -15.687], [-1.109, 2.655, -15.668], [1.553, 8.004, -15.607], [-1.559, 7.941, -15.582], [-1.944, 13.417, -15.239], [-6.067, 10.58, -15.244], [-3.979, 11.991, -13.292], [-0.136, 12.035, -13.295], [0.105, 3.984, -13.292], [3.2, 8.004, -13.214], [-3.215, 8.001, -13.208], [-0.005, 8.012, -13.196], [-4.025, 14.019, -11.338], [-3.967, 9.988, -11.324], [-0.018, 1.976, -11.32], [-3.974, 6.026, -11.311], [0.007, 5.96, -11.288], [0.001, 10.058, -11.287], [-6.005, 6.043, -9.95], [-5.998, 9.97, -9.951], [2.016, 5.973, -9.909], [-2.002, 10.038, -9.902], [-2.002, 5.974, -9.898], [-1.989, 2.035, -9.903], [-6.0, 11.978, -8.502], [-1.994, 8.008, -8.498], [2.001, 8.002, -8.503], [-1.999, 12.038, -8.5], [-6.002, 8.006, -8.496], [-1.998, 4.003, -8.461], [-3.995, 8.006, -7.076], [3.998, 8.006, -7.077], [0.004, 8.006, -7.075], [-4.001, 12.008, -7.081], [-0.007, 12.016, -7.064], [0.012, 3.996, -7.065], [0.001, 1.996, -5.655], [0.005, 6.004, -5.66], [-0.003, 10.006, -5.659], [-4.002, 6.008, -5.654], [-3.998, 10.008, -5.663], [-4.005, 14.007, -5.663], [-2.001, 14.008, -4.245], [-6.004, 10.006, -4.245], [2.001, 6.004, -4.245], [-2.001, 2.001, -4.245], [-2.001, 6.004, -4.245], [-2.001, 10.006, -4.245], [-6.004, 8.005, -2.83], [-6.004, 12.007, -2.83], [2.001, 8.005, -2.83], [-2.001, 4.002, -2.83], [-2.001, 8.005, -2.83], [-2.001, 12.007, -2.83], [-4.002, 4.002, -1.415], [-4.002, 8.005, -1.415], [-4.002, 12.007, -1.415], [0.0, 0.0, -1.415], [0.0, 4.002, -1.415], [0.0, 8.005, -1.415], [-4.002, 6.004, 0.0], [-4.002, 10.006, 0.0], [-4.002, 14.008, 0.0], [0.0, 2.001, 0.0], [0.0, 6.004, 0.0], [0.0, 10.006, 0.0], [-2.001, 2.001, 1.415], [-2.001, 6.004, 1.415], [-2.001, 10.006, 1.415], [-6.004, 6.004, 1.415], [-6.004, 10.006, 1.415], [2.001, 6.004, 1.415], [-2.001, 4.002, 2.83], [-2.001, 8.005, 2.83], [-2.001, 12.007, 2.83], [-6.004, 8.005, 2.83], [-6.004, 12.007, 2.83], [2.001, 8.005, 2.83], [0.0, 0.0, 4.245], [0.0, 4.002, 4.245], [0.0, 8.005, 4.245], [-4.002, 4.002, 4.245], [-4.002, 8.005, 4.245], [-4.002, 12.007, 4.245], [-0.003, 2.005, 5.656], [0.003, 5.997, 5.654], [-0.001, 10.012, 5.652], [-4.003, 5.999, 5.659], [-4.006, 10.007, 5.663], [-4.005, 14.0, 5.654], [-1.996, 5.995, 7.071], [-2.006, 2.01, 7.07], [-2.008, 14.006, 7.073], [-1.999, 10.01, 7.073], [2.002, 5.993, 7.075], [-6.013, 10.008, 7.08], [-1.988, 7.999, 8.468], [2.002, 8.004, 8.464], [-6.023, 7.999, 8.481], [-2.004, 12.009, 8.505], [-1.996, 4.0, 8.508], [1.989, 3.998, 8.515], [-3.999, 7.996, 9.866], [0.022, 7.983, 9.896], [-4.002, 4.014, 9.932], [3.968, 8.02, 9.919], [-4.003, 12.01, 9.94], [-0.012, 3.985, 9.971], [0.022, 9.978, 11.261], [-3.997, 9.97, 11.27], [-4.012, 6.042, 11.284], [-4.077, 14.026, 11.305], [-0.013, 6.004, 11.338], [0.036, 1.978, 11.367], [-1.978, 9.579, 13.19], [-6.072, 6.628, 13.145], [-2.04, 6.48, 13.259], [1.962, 9.749, 13.269], [-5.873, 9.598, 13.327], [1.958, 5.943, 13.374], [-1.918, 12.158, 14.622], [-7.579, 8.29, 15.47], [1.513, 7.971, 15.569], [1.575, 3.272, 15.542], [-0.106, 5.598, 15.651], [-4.751, 7.646, 15.562], [-1.712, 8.082, 15.659], [-1.204, 2.892, 15.788], [-3.084, 5.279, 15.815], [0.002, 10.448, 15.872], [-4.531, 13.506, 15.797], [-3.772, 10.352, 15.858], [-4.915, 11.698, 18.323], [-3.225, 8.98, 18.412], [-1.56, 6.378, 18.408], [0.128, 3.717, 18.4], [-6.216, 8.99, 18.206], [-4.6, 6.288, 18.266], [-2.904, 3.688, 18.465], [2.802, 9.014, 18.324], [-3.519, 14.349, 18.378], [-1.927, 11.67, 18.472], [-0.227, 9.016, 18.437], [1.44, 6.392, 18.339], [-4.971, 13.492, 21.009], [-3.296, 10.797, 21.132], [-1.653, 8.22, 21.045], [0.053, 5.482, 21.079], [-6.295, 10.778, 20.934], [-4.623, 8.177, 20.986], [-2.957, 5.491, 20.999], [-1.307, 2.813, 21.049], [-7.608, 8.135, 20.994], [-1.971, 13.513, 21.037], [-0.268, 10.869, 21.196], [1.371, 8.138, 21.039]]}, "structure_relaxed_in_r2scan": {"lattice_angstrom": [[4.002, 8.005, 0.0], [-8.005, 8.005, 0.0], [2.93, -1.549, 39.183]], "species": ["Cd", "Cd", "Cd", "Cd", "Cd", "Cd", "Cd", "Cd", "Cd", "Cd", "Cd", "Cd", "Cd", "Cd", "Cd", "Cd", "Cd", "Cd", "Te", "Te", "Te", "Te", "Te", "Te", "Be", "Be", "Be", "Be", "Be", "Be", "Te", "Te", "Te", "Te", "Te", "Te", "Be", "Be", "Be", "Be", "Be", "Be", "Te", "Te", "Te", "Te", "Te", "Te", "Be", "Be", "Be", "Be", "Be", "Be", "Te", "Te", "Te", "Te", "Te", "Te", "Be", "Be", "Be", "Be", "Be", "Be", "Te", "Te", "Te", "Te", "Te", "Te", "Be", "Be", "Be", "Be", "Be", "Be", "Te", "Te", "Te", "Te", "Te", "Te", "Be", "Be", "Be", "Be", "Be", "Be", "Te", "Te", "Te", "Te", "Te", "Te", "Be", "Be", "Be", "Be", "Be", "Be", "Te", "Te", "Te", "Te", "Te", "Te", "Be", "Be", "Be", "Be", "Be", "Be", "Te", "Te", "Te", "Te", "Te", "Te", "Cd", "Cd", "Cd", "Cd", "Cd", "Cd", "Te", "Cd", "Cd", "Cd", "Cd", "Cd", "Cd", "Cd", "Cd", "Cd", "Cd", "Cd", "Cd", "Cd", "Cd", "Cd", "Cd", "Cd", "Cd", "Cd", "Cd", "Cd", "Cd", "Cd", "Cd", "Cd", "Cd", "Cd", "Cd", "Cd", "Cd", "Cd", "Cd", "Cd", "Cd", "Cd"], "cartesian_positions_angstrom": [[0.06, 5.375, -15.813], [-7.438, 8.044, -15.736], [-0.084, 10.539, -15.787], [-3.063, 10.563, -15.7], [-4.561, 7.949, -15.707], [-4.979, 13.416, -15.623], [-2.898, 5.269, -15.69], [-1.1, 2.658, -15.674], [1.544, 8.008, -15.599], [-1.557, 7.942, -15.572], [-1.98, 13.413, -15.266], [-6.041, 10.583, -15.203], [-4.026, 11.989, -13.316], [-0.246, 12.062, -13.317], [0.13, 3.999, -13.302], [3.024, 7.989, -13.148], [-3.045, 8.005, -13.142], [0.002, 7.985, -13.187], [-4.012, 14.011, -11.343], [-3.962, 9.999, -11.334], [-0.007, 1.975, -11.343], [-3.965, 6.028, -11.318], [0.016, 5.947, -11.262], [0.004, 10.078, -11.308], [-5.996, 6.041, -9.945], [-5.995, 9.974, -9.949], [2.034, 5.967, -9.902], [-1.996, 10.045, -9.908], [-2.002, 5.966, -9.888], [-1.979, 2.05, -9.915], [-5.995, 11.976, -8.499], [-1.991, 8.012, -8.506], [2.006, 8.01, -8.516], [-1.992, 12.039, -8.5], [-5.999, 8.008, -8.502], [-1.995, 4.001, -8.455], [-3.99, 8.008, -7.084], [3.998, 8.009, -7.085], [0.008, 8.007, -7.086], [-3.996, 12.008, -7.083], [-0.004, 12.014, -7.066], [0.016, 3.995, -7.068], [0.002, 1.996, -5.657], [0.006, 6.005, -5.665], [-0.002, 10.006, -5.662], [-4.002, 6.011, -5.659], [-3.998, 10.008, -5.664], [-4.004, 14.01, -5.667], [-2.001, 14.008, -4.245], [-6.004, 10.006, -4.245], [2.001, 6.004, -4.245], [-2.001, 2.001, -4.245], [-2.001, 6.004, -4.245], [-2.001, 10.006, -4.245], [-6.004, 8.005, -2.83], [-6.004, 12.007, -2.83], [2.001, 8.005, -2.83], [-2.001, 4.002, -2.83], [-2.001, 8.005, -2.83], [-2.001, 12.007, -2.83], [-4.002, 4.002, -1.415], [-4.002, 8.005, -1.415], [-4.002, 12.007, -1.415], [0.0, 0.0, -1.415], [0.0, 4.002, -1.415], [0.0, 8.005, -1.415], [-4.002, 6.004, 0.0], [-4.002, 10.006, 0.0], [-4.002, 14.008, 0.0], [0.0, 2.001, 0.0], [0.0, 6.004, 0.0], [0.0, 10.006, 0.0], [-2.001, 2.001, 1.415], [-2.001, 6.004, 1.415], [-2.001, 10.006, 1.415], [-6.004, 6.004, 1.415], [-6.004, 10.006, 1.415], [2.001, 6.004, 1.415], [-2.001, 4.002, 2.83], [-2.001, 8.005, 2.83], [-2.001, 12.007, 2.83], [-6.004, 8.005, 2.83], [-6.004, 12.007, 2.83], [2.001, 8.005, 2.83], [0.0, 0.0, 4.245], [0.0, 4.002, 4.245], [0.0, 8.005, 4.245], [-4.002, 4.002, 4.245], [-4.002, 8.005, 4.245], [-4.002, 12.007, 4.245], [-0.001, 2.002, 5.662], [0.001, 5.998, 5.661], [-0.004, 10.009, 5.661], [-4.006, 5.999, 5.668], [-4.009, 10.005, 5.67], [-4.006, 13.999, 5.661], [-1.998, 5.992, 7.079], [-2.005, 1.996, 7.074], [-2.012, 14.002, 7.084], [-2.002, 10.002, 7.083], [2.0, 5.986, 7.083], [-6.013, 9.996, 7.095], [-1.992, 7.993, 8.481], [2.002, 7.993, 8.476], [-6.034, 7.987, 8.505], [-2.011, 12.002, 8.515], [-1.998, 3.986, 8.508], [1.991, 3.992, 8.53], [-4.004, 7.978, 9.879], [0.022, 7.967, 9.899], [-4.003, 3.993, 9.923], [3.956, 8.0, 9.944], [-4.003, 12.009, 9.958], [-0.017, 3.964, 9.968], [0.012, 9.96, 11.269], [-4.034, 9.96, 11.286], [-4.003, 6.011, 11.289], [-4.089, 14.015, 11.366], [-0.022, 5.98, 11.341], [0.013, 1.964, 11.401], [-2.016, 9.566, 13.19], [-6.04, 6.687, 13.148], [-2.035, 6.535, 13.256], [1.926, 9.742, 13.299], [-5.905, 9.614, 13.374], [1.904, 5.924, 13.42], [-1.868, 12.149, 14.6], [-7.558, 8.28, 15.583], [1.537, 7.952, 15.589], [1.609, 3.276, 15.577], [-0.089, 5.6, 15.723], [-4.682, 7.662, 15.516], [-1.668, 8.089, 15.647], [-1.181, 2.887, 15.792], [-3.042, 5.279, 15.825], [0.031, 10.454, 15.89], [-4.47, 13.492, 15.791], [-3.728, 10.387, 15.919], [-4.915, 11.731, 18.306], [-3.214, 8.995, 18.419], [-1.57, 6.377, 18.383], [0.133, 3.716, 18.36], [-6.217, 9.04, 18.219], [-4.607, 6.321, 18.212], [-2.909, 3.704, 18.44], [2.779, 9.025, 18.276], [-3.477, 14.381, 18.348], [-1.934, 11.712, 18.462], [-0.269, 9.027, 18.412], [1.448, 6.419, 18.332], [-4.961, 13.51, 20.895], [-3.284, 10.804, 21.062], [-1.67, 8.228, 20.998], [0.052, 5.503, 21.004], [-6.281, 10.766, 20.83], [-4.636, 8.186, 20.91], [-2.953, 5.514, 20.919], [-1.31, 2.835, 20.93], [-7.624, 8.132, 20.894], [-1.955, 13.527, 20.973], [-0.278, 10.897, 21.123], [1.361, 8.17, 20.936]]}}], "notes_on_the_results": {"notes": ["in cells 1, 2, 3 and 4 the two interfaces together are rich in the semiconductor's anions, as the search could choose among a face's endings and add atoms; a real contact with fewer to draw on could have another barrier", "in 2 of its 4 cells the two crystals have mixed, so the interface isn't abrupt: the barrier there is that of the mixed layer found, and not of the contact's own crystal and face, and the interface energy includes the heat of that reaction, as far as this thin cell and short search let it go", "the search could add or remove atoms at the chemical potentials given, as if from a reservoir, and the interface energy includes what that gained; had the two crystals been their only source, with pure elements left over, the same cells would give 0.57 J/m², or less if those elements reacted in turn", "in cell 2 the thin contact has sheared, changed its structure or lost its order, as most atoms in its middle have left its crystal's sites, and the interface energy includes what that gained"]}, "run_times": ["structure search with the learned potential PET-MAD, 4 runs (112 to 178 atoms): 773 to 1,160 s each on 16 vCPUs (AMD EPYC).", "r²SCAN relaxation in our DFT code, 4 runs (112 to 178 atoms): 156 to 821 s each on 16 vCPUs (AMD EPYC, Intel Xeon).", "r²SCAN single point in our DFT code (112 atoms): 677 s on 16 vCPUs (AMD EPYC).", "r²SCAN single point in our DFT code, 3 runs (162 to 178 atoms): 110 to 196 s each on 60 vCPUs (AMD EPYC)."]}